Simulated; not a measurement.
{"series": "added HCl (3/4 for each (1×1) cell), on H-ended (100) faces of the class: group IV", "what_changes": "the material, and with it the slab's cell and thickness", "about": "These values are gathered from the members' own records, and the series may have further members that aren't given here. A pair of members is compared in the methods that have both. The methods disagree on it if two put it in opposite orders, each by more than any stated margin, and it's otherwise too close to tell if one is within that margin. Signs are counted likewise. A percentage is null where the mean size is within the margin. Agreement between methods doesn't show that they're right.", "quantities": [{"quantity": "the mean energy of HCl(g) → HCl(surface, split or whole), in eV", "methods_and_checks": ["r²SCAN+rVV10, on the lowest structures that a search on learned potentials and DFT's relaxations found. A mean or a change counts from the starting surface. RPBE, rev-vdW-DF2 and HSE06 are single points on the r²SCAN+rVV10 structures and lattice, and of those only rev-vdW-DF2 has dispersion. The cell keeps the untreated lattice, so a modified layer can be strained. Energies have no zero-point, thermal or spin–orbit terms, and none is a barrier. Against measurements, r²SCAN+rVV10 overbound atoms on metals by a mean 12% of their bonds (28% for halogens), where RPBE erred by 5%, and its shifts of levels were off by 38%. Both missed our marks. No binding energy was checked on a semiconductor."], "members": [{"member": "Ge(100)-(2×1), with one H on each dimer atom, at 4.7 per nm²", "note": "Back bonds broken in the cell: 7. Added atoms that lie beneath a neighbour: 0. Atoms other than H, N, O, S and halogens that lie over 1.2 Å from the starting places that they best match: 3 Ge (up to 3.6 Å; 2 lifted by over 1.5 Å, and at most 2.2). Still whole: 0 of the 6 HCl. New bonds among the surface's own atoms: 1 Ge–Ge.", "r²SCAN+rVV10": -0.5, "RPBE": -0.13, "rev-vdW-DF2": -0.42, "HSE06": -0.28}, {"member": "Si(100)-(2×1), with one H on each dimer atom, at 5.1 per nm²", "note": "Back bonds broken in the cell: 7. Added atoms that lie beneath a neighbour: 0. Atoms other than H, N, O, S and halogens that lie over 1.2 Å from the starting places that they best match: 3 Si (up to 3.6 Å; 2 lifted by over 1.5 Å, and at most 2.3). Still whole: 0 of the 6 HCl. New bonds among the surface's own atoms: 1 Si–Si.", "r²SCAN+rVV10": -0.96, "RPBE": -0.52, "rev-vdW-DF2": -0.89, "HSE06": -0.72}, {"member": "Si₀.₅Ge₀.₅(100)-(2×1), with one H on each dimer atom, at 4.9 per nm²", "note": "Back bonds broken in the cell: 7. Added atoms that lie beneath a neighbour: 0. Atoms other than H, N, O, S and halogens that lie over 1.2 Å from the starting places that they best match: 1 Ge (up to 2.3 Å) and 2 Si (up to 4.3 Å; 2 lifted by over 1.5 Å, and at most 2.4). Still whole: 0 of the 6 HCl. New bonds among the surface's own atoms: 1 Ge–Si.", "r²SCAN+rVV10": -0.92, "RPBE": -0.48, "rev-vdW-DF2": -0.83, "HSE06": -0.68}], "agreement": {"margin": 0.03, "all methods": {"on_each_member's_sign": {"agree": 3, "disagree": 0}, "on_each_pair's_order": {"agree": 3, "disagree": 0}}, "RPBE against r²SCAN+rVV10": {"on_each_member's_sign": {"agree": 3, "disagree": 0}, "on_each_pair's_order": {"agree": 3, "disagree": 0}, "mean_difference": 0.417, "mean_absolute_difference_as_percent_of_the_mean_size": 52.5, "mean_absolute_difference_in_changes_between_members_as_percent_of_their_mean_size": 15.2}, "rev-vdW-DF2 against r²SCAN+rVV10": {"on_each_member's_sign": {"agree": 3, "disagree": 0}, "on_each_pair's_order": {"agree": 3, "disagree": 0}, "mean_difference": 0.08, "mean_absolute_difference_as_percent_of_the_mean_size": 10.1, "mean_absolute_difference_in_changes_between_members_as_percent_of_their_mean_size": 4.3}, "HSE06 against r²SCAN+rVV10": {"on_each_member's_sign": {"agree": 3, "disagree": 0}, "on_each_pair's_order": {"agree": 3, "disagree": 0}, "mean_difference": 0.233, "mean_absolute_difference_as_percent_of_the_mean_size": 29.4, "mean_absolute_difference_in_changes_between_members_as_percent_of_their_mean_size": 4.3}}}, {"quantity": "the rise of the vacuum level over the slab's inside, in eV", "methods_and_checks": ["r²SCAN+rVV10, on the lowest structures that a search on learned potentials and DFT's relaxations found. A mean or a change counts from the starting surface. RPBE, rev-vdW-DF2 and HSE06 are single points on the r²SCAN+rVV10 structures and lattice, and of those only rev-vdW-DF2 has dispersion. The cell keeps the untreated lattice, so a modified layer can be strained. Energies have no zero-point, thermal or spin–orbit terms, and none is a barrier. Against measurements, r²SCAN+rVV10 overbound atoms on metals by a mean 12% of their bonds (28% for halogens), where RPBE erred by 5%, and its shifts of levels were off by 38%. Both missed our marks. No binding energy was checked on a semiconductor. A rebuilt layer's shift of levels depends on the structure that its search ended in, which all the methods share. In 76 such layers a second search moved it by a mean 22% (0.24 eV) in r²SCAN+rVV10, and by up to 2 eV, with a change of sign. It moved 78 plain overlayers' shifts by a mean 4%, and seven of those by 0.05 to 0.5 eV."], "members": [{"member": "Ge(100)-(2×1), with one H on each dimer atom, at 4.7 per nm²", "r²SCAN+rVV10": 1.04, "RPBE": 1.02, "rev-vdW-DF2": 1.02, "HSE06": 1.07}, {"member": "Si(100)-(2×1), with one H on each dimer atom, at 5.1 per nm²", "r²SCAN+rVV10": 0.56, "RPBE": 0.55, "rev-vdW-DF2": 0.55, "HSE06": 0.61}, {"member": "Si₀.₅Ge₀.₅(100)-(2×1), with one H on each dimer atom, at 4.9 per nm²", "r²SCAN+rVV10": 0.52, "RPBE": 0.51, "rev-vdW-DF2": 0.51, "HSE06": 0.57}], "agreement": {"margin": 0.03, "all methods": {"on_each_member's_sign": {"agree": 3, "disagree": 0}, "on_each_pair's_order": {"agree": 3, "disagree": 0}}, "RPBE against r²SCAN+rVV10": {"on_each_member's_sign": {"agree": 3, "disagree": 0}, "on_each_pair's_order": {"agree": 3, "disagree": 0}, "mean_difference": -0.0133, "mean_absolute_difference_as_percent_of_the_mean_size": 1.9, "mean_absolute_difference_in_changes_between_members_as_percent_of_their_mean_size": 1.9}, "rev-vdW-DF2 against r²SCAN+rVV10": {"on_each_member's_sign": {"agree": 3, "disagree": 0}, "on_each_pair's_order": {"agree": 3, "disagree": 0}, "mean_difference": -0.0133, "mean_absolute_difference_as_percent_of_the_mean_size": 1.9, "mean_absolute_difference_in_changes_between_members_as_percent_of_their_mean_size": 1.9}, "HSE06 against r²SCAN+rVV10": {"on_each_member's_sign": {"agree": 3, "disagree": 0}, "on_each_pair's_order": {"agree": 3, "disagree": 0}, "mean_difference": 0.0433, "mean_absolute_difference_as_percent_of_the_mean_size": 6.1, "mean_absolute_difference_in_changes_between_members_as_percent_of_their_mean_size": 3.8}}}]}